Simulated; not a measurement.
{"formula": "Ba2Cu5Zn5", "space_group": "Pmmm", "property": "orbital make-up of the electronic states", "method": {"name": "r²SCAN, with Löwdin's projections of the states", "program": "our DFT code", "known_error": "In our tests on 61 crystals, our DFT code and VASP agreed within 0.05 eV on a centre and 1 point on a share nine times in ten, but another choice of orbitals often changes a share by 10 to 60% of itself, and typically moves a centre by 0.1 eV, or by 0.3 for an early metal's d and 0.7 for a metal's p."}, "notes": ["Our DFT code projects the states on free atoms' orbitals, made orthogonal by Löwdin's method, and our own script averages over energy, so counts and shares are approximate.", "A shell's centre is the mean energy of the middle 80% of its filled states, over all its element's atoms, and its marks are the means around their 10% and 90% points. Its count includes its share of the bonds, so a formally empty shell has one too.", "In our tests against measurement (in arXiv:1505.05245 and arXiv:2007.11150), r²SCAN put the d states of Zn and Cd 1.6 to 3.2 eV too high.", "Energies are from the Fermi level, and states are counted down to −12 eV, or −17 for Ba 5p and Zn 3d. A shell may have gaps between its marks, so its centre is a mean and needn't be a level. Weight in a distant band can pull a mark far out, and the centre too.", "Densities of states are of both spins, and are converged to about 5%, except beside narrow peaks and in dips. Those at the Fermi level are averaged over about 0.1 eV, so beside a steep edge they take in its tail.", "The empty d shell of Ba is projected on for the shares, and not for the counts.", "The d shell of Ba is wide enough to take in part of the neighbours' states, so its weight at the Fermi level can be too high.", "These states are calculated without spin–orbit coupling, which would split Ba 5p."], "caution": "Some of these results are doubtful; see the notes after them.", "structure": {"cell": {"a": 4.008, "b": 5.625, "c": 9.698}, "sites": [["Ba", "1a", 0, 0, 0], ["Ba", "1g", 0, 0.5, 0.5], ["Cu", "1d", 0.5, 0, 0.5], ["Cu", "2q", 0, 0, 0.3398], ["Cu", "2r", 0, 0.5, 0.1673], ["Zn", "1f", 0.5, 0.5, 0], ["Zn", "4v", 0.5, 0.2461, 0.254]], "relaxed_in": "r²SCAN", "starting_structure": "a calculated one from the Alexandria database"}, "values": {"filled_shells": {"Ba 5p": {"electrons_per_atom": 6.0, "centre_eV": -13.46, "lower_mark_eV": -13.7, "upper_mark_eV": -12.6}, "Cu 3d": {"electrons_per_atom": 9.8, "centre_eV": -3.03, "lower_mark_eV": -3.8, "upper_mark_eV": -2.3}, "Zn 3d": {"electrons_per_atom": 10.0, "centre_eV": -7.46, "lower_mark_eV": -7.8, "upper_mark_eV": -7.2}}, "states_at_the_fermi_level_per_eV_per_atom": 0.47, "mean_states_per_eV_per_atom_in_ranges_from_the_fermi_level": {"−1.5 to 0 eV": 0.37, "−0.3 to 0 eV": 0.43, "0 to 0.3 eV": 0.48, "0 to 1.5 eV": 0.44}, "shares_at_the_fermi_level_percent": {"Ba 5d": 41, "Cu 3d": 9, "Zn 3d": 1, "the rest": 49}, "states_at_the_fermi_level_per_eV_per_atom_of_its_element": {"Ba 5d": 1.15, "Cu 3d": 0.11, "Zn 3d": 0.009}}, "ground_state": {"method": "r²SCAN", "program": "our DFT code", "energy_above_hull_meV_per_atom": 86, "magnetic_order": "none"}, "notes_on_the_results": {"notes": ["Within 1.5 eV of the Fermi level the density of states, per eV and atom and averaged over about 0.1 eV, is highest (0.53) at +0.30 eV. Within 1.5 eV of the Fermi level it is lowest (0.19) at −1.45 eV.", "The rest of the states lies in shells that aren't named, such as most elements' outer s, or in no orbital, as between the atoms. At the Fermi level it is so large that the named shells are a poor description. Most metals' empty p shells aren't projected on, so their neighbours' counts and shares take in part of that weight."]}, "run_times": {"this_property": ["Our DFT code, r²SCAN single point with density of states, 2 runs (12 atoms, 252 k-points, 1,344-point k-mesh for the density of states): 48 to 53 s each on 16 vCPUs (Intel Xeon).", "Of these, the runs added for the analysis of the shells (methods run: r²SCAN) used 14 vCPU-minutes.", "Of these, the runs added for the analysis of the Fermi level (methods run: r²SCAN) used 13 vCPU-minutes.", "A calculation may also rest on runs that weren't added for it."]}}